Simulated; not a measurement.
{"formula": "Sr6ON2F3", "space_group": "C2/m", "property": "electric field gradients and quadrupole couplings", "method": {"name": "r²SCAN", "program": "dft", "known_error": "In our tests on 74 crystals, none a known magnet or with a U, 83 quadrupole couplings lay typically 10% from the measured ones, but small ones can be far off, and in four salts with nearly degenerate d orbitals Fe's Mössbauer splittings were mostly 1.6 to 3 times too large."}, "notes": ["The gradients are for atoms at rest. Vzz is the tensor's principal value of largest size. A coupling is the size of eQVzz/h, for the isotope's tabulated quadrupole moment Q (Stone, IAEA, INDC(NDS)-0833, 2021). A site's number counts its element's sites in the structure's order.", "The gradients are those of the magnetic state, whose order, uneven filling of the orbitals or slight distortion can give a site a gradient or an asymmetry that the structure's symmetry forbids. Where it makes a site's atoms differ, the largest is given. An NQR line leaves out the hyperfine field of that order, which would split it.", "The remaining notes are on the crystal's structure and ground state.", "Without a U, r²SCAN can turn an insulating oxide or halide with moments into a metal.", "r²SCAN can give a metal moments that are too large, or that the real one lacks, and can choose the wrong order."], "caution": "Some of these results are doubtful; see the notes after them.", "values": {"sites": {"Sr1": {"Vzz_1e21_V_per_m2": 1.82, "asymmetry": 0.7, "isotope": "87Sr", "quadrupole_coupling_size_MHz": 13.4, "highest_NQR_line_MHz": 2.14}, "Sr2": {"Vzz_1e21_V_per_m2": -3.13, "asymmetry": 1.0, "isotope": "87Sr", "quadrupole_coupling_size_MHz": 23.0, "highest_NQR_line_MHz": 3.51}, "O": {"Vzz_1e21_V_per_m2": -0.96, "asymmetry": 0.84, "isotope": "17O", "quadrupole_coupling_size_MHz": 0.596, "highest_NQR_line_MHz": 0.162}, "N": {"Vzz_1e21_V_per_m2": 0.69, "asymmetry": 0.74, "Vzz_axis": "at 49° to its shortest bond (to Sr)", "isotope": "14N", "quadrupole_coupling_size_MHz": 0.339, "highest_NQR_line_MHz": 0.317}, "F1": {"Vzz_1e21_V_per_m2": 1.18, "asymmetry": 0.13}, "F2": {"Vzz_1e21_V_per_m2": -0.83, "asymmetry": 0.81}}}, "structure": {"cell": {"a": 6.389, "b": 11.588, "c": 6.483, "beta": 104.13}, "sites": [["Sr", "4i", 0.2858, 0, 0.7849], ["Sr", "8j", 0.2197, 0.1667, 0.2279], ["O", "2a", 0, 0, 0], ["N", "4g", 0, 0.3338, 0], ["F", "2d", 0, 0.5, 0.5], ["F", "4h", 0, 0.2299, 0.5]], "relaxed_in": "r²SCAN", "starting_structure": "a calculated one from the Alexandria database"}, "ground_state": {"method": "r²SCAN", "program": "dft", "energy_above_hull_meV_per_atom": 76, "magnetic_order": "ferromagnetic", "kind_of_order_is_decided_in_this_method": false}, "notes_on_the_results": {"notes": ["By Löwdin's projections, N's p orbital along the axis of Vzz holds 1.40 electrons, and the two across it 1.41 each on average. These counts move charge from anions to cations, so they compare only between sites with like neighbours, and to about 0.03 electron. In our tests an imbalance of under 0.2 electron followed the gradient poorly.", "At Sr1, Sr2, O, F1 and F2, a coarser mesh of k-points may change the gradient by up to a quarter, or by 0.04 × 10²¹ V/m² where it is small.", "Where the asymmetry is near 1, Vzz's sign and axis say little.", "The remaining notes are on the crystal's structure and ground state.", "The magnetic order is undecided, since a rougher run with opposed spins, which are slight within the atomic spheres, ended near or below parallel spins and wasn't followed up."]}, "run_times": {"this_property": ["r²SCAN single point with electric field gradients, 2 runs (12 atoms, spin-polarised): 46 s (432 k-points) and 79 s (864 k-points) on 16 vCPUs (AMD EPYC).", "r²SCAN single point (12 atoms, 432 k-points, spin-polarised): 56 s on 16 vCPUs (AMD EPYC).", "Together these used 48 vCPU-minutes."]}}